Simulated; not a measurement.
{"formula": "Eu3O(OH)4", "space_group": "P-3m1", "property": "band gap", "method": {"name": "HSE06, without phonons or spin–orbit coupling", "program": "our DFT code", "known_error": "In our tests on three rock-salt chalcogenides of divalent europium, HSE06's gap was 1 to 1.5 eV narrower than the measured one, and we have no test on its other compounds."}, "notes": ["With divalent europium this gap depends on the code: VASP's is usually about 0.3 eV narrower than our DFT code's.", "HSE06 with spin–orbit coupling isn't set up here for magnets.", "The remaining notes are on the crystal's structure and ground state.", "r²SCAN can make the volume of a compound of divalent Eu 5% too small.", "Going by its formulas, the lowest mixture of competing phases holds more trivalent Eu than the crystal does. r²SCAN binds that ion too weakly, and so puts the crystal too low against that mixture, by up to about 130 meV per atom."], "caution": "The crystal's structure or ground state is in some doubt; see the notes after the results.", "structure": {"cell": {"a": 3.706, "c": 13.046}, "sites": [["Eu", "1a", 0, 0, 0], ["Eu", "2d", "1/3", "2/3", 0.3923], ["O", "1b", 0, 0, 0.5], ["O", "2d", "1/3", "2/3", 0.0945], ["O", "2d", "1/3", "2/3", 0.7054], ["H", "2d", "1/3", "2/3", 0.1684], ["H", "2d", "1/3", "2/3", 0.7794]], "relaxed_in": "r²SCAN+rVV10", "starting_structure": "a calculated one, made by putting other elements into a structure from the Materials Project or the Crystallography Open Database and relaxing it with the learned potential PET-OMat"}, "values": {"band_gap_eV": 1.16, "gap_type": "direct", "valence_top_at": "Γ", "conduction_bottom_at": "Γ", "least_direct_gap_eV": 1.16, "band_gap_with_spin_orbit_eV": null}, "ground_state": {"method": "r²SCAN+rVV10", "program": "our DFT code", "energy_above_hull_meV_per_atom": 78, "band_gap_eV": 0.0, "magnetic_order": "ferromagnetic", "kind_of_order_is_decided_in_this_method": false}, "notes_on_the_results": {"notes": ["Both edges belong to the majority spin.", "The structure was relaxed as a metal's, since r²SCAN+rVV10 leaves it no gap.", "The remaining notes are on the crystal's structure and ground state.", "The crystal's relaxation moved far from the starting structure.", "The magnetic order is undecided, since the lowest states are too close to rank with confidence.", "r²SCAN puts europium's filled 4f states too high, which often closes a gap, and then makes its magnetic order unreliable. In that functional the crystal's electrons nearly fill whole bands, so the real one may well be a semiconductor.", "r²SCAN+rVV10 can choose the wrong magnetic order in a metal."]}, "run_times": {"this_property": ["Our DFT code, HSE06 single point with band energies (12 atoms, 144 k-points, bands at 6 k-points, spin-polarised): 61 s on 16 vCPUs (AMD EPYC)."]}}